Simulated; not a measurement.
{"formula": "NpBr3", "space_group": "P6_3/m", "property": "orbital make-up of the electronic states", "method": {"name": "r²SCAN+U (U = 1 eV on Np), with Löwdin's projections of the states", "program": "dft", "known_error": "We haven't tested it with a U on an f shell, and without a U another choice of orbitals often changes a share by 10 to 60% of itself, and typically moves a centre by 0.1 eV, or by 0.3 for an early metal's d and 0.7 for a metal's p."}, "notes": ["The DFT code projects the states on free atoms' orbitals, made orthogonal by Löwdin's method, and our own script averages over energy, so counts and shares are approximate.", "A shell's centre is the mean energy of the middle 80% of its filled states, over all its element's atoms, and its marks are the means around their 10% and 90% points. Its count includes its share of the bonds, so a formally empty shell has one too.", "Energies are from the valence-band top, and states are counted down to −12 eV, or −17 for Np 6d and Br 4p. A shell may have gaps between its marks, so its centre is a mean and needn't be a level. Weight in a distant band can pull a mark far out, and the centre too.", "The U lowers the filled states of the shell that it acts on and raises the empty ones, so these figures depend on its size.", "In reality the 5f states of Np are much changed by spin–orbit coupling and by correlation, which are left out, so their figures are only a rough guide.", "The shares of the highest filled and the lowest empty state are means over any states that are degenerate with them. Those within 0.3 eV can differ, since a flatter band nearby can outweigh that state.", "The rest of the states lies in shells that aren't named, such as most elements' outer s, or in no orbital, as between the atoms. Most metals' empty p shells aren't projected on, so their neighbours' counts and shares take in part of that weight.", "The d shell of Np is wide enough to take in part of the neighbours' states, so its weight in the filled states can be too high.", "These states are calculated without spin–orbit coupling, which would split Br 4p.", "The remaining notes are on the crystal's structure and ground state.", "The ground state's moments on neptunium are the spins alone, without the orbital moments that spin–orbit coupling brings. The real moments on neptunium, and their order, may be quite different, or they may vanish.", "With spin–orbit coupling a gap in r²SCAN+U is usually too narrow, so it needn't be nearer the real one than the gap without.", "r²SCAN+U can choose the wrong magnetic order, or give one to a crystal that really has none."], "caution": "The crystal's structure or ground state is in some doubt; see the notes after the results.", "structure": {"cell": {"a": 8.017, "c": 4.43}, "sites": [["Np", "2c", "1/3", "2/3", 0.25], ["Br", "6h", 0.3881, 0.0866, 0.25]], "relaxed_in": "r²SCAN+U (U = 1 eV on Np)", "starting_structure": "a measured one from the Crystallography Open Database"}, "values": {"filled_shells": {"Np 6d": {"electrons_per_atom": 1.7, "centre_eV": null, "lower_mark_eV": null, "upper_mark_eV": -1.5}, "Np 5f": {"electrons_per_atom": 4.2, "centre_eV": -0.39, "lower_mark_eV": -1.5, "upper_mark_eV": -0.1}, "Br 4p": {"electrons_per_atom": 5.3, "centre_eV": -2.39, "lower_mark_eV": -3.9, "upper_mark_eV": -1.1}}, "shares_within_0.3_eV_of_the_valence_band_top_percent": {"Np 5f": 84, "Br 4p": 14, "Np 6d": 2}, "shares_within_0.3_eV_of_the_conduction_band_bottom_percent": {"Np 5f": 93, "Np 6d": 5, "Br 4p": 2, "the rest": 1}, "shares_of_the_highest_filled_state_percent": {"Np 5f": 77, "Br 4p": 18, "Np 6d": 5}, "shares_of_the_lowest_empty_state_percent": {"Np 5f": 71, "Np 6d": 20, "Br 4p": 3, "the rest": 7}, "other_spins_edge_below_the_valence_band_top_eV": 0.79, "other_spins_edge_above_the_conduction_band_bottom_eV": 0.73, "top_and_bottom_have_opposite_spins": false}, "ground_state": {"method": "r²SCAN+U", "program": "dft", "energy_above_hull_meV_per_atom": 0, "magnetic_order": "ferromagnetic"}, "notes_on_the_results": {"notes": ["Part of Np 6d lies far down, among the s bands, which pull its lower mark down to −14.4 eV, and can pull its centre too, which comes out at −4.38 eV, so neither is given as a value.", "The remaining notes are on the crystal's structure and ground state.", "An order of the f orbitals shifts atoms by up to 0.02 Å, which is averaged out in the structure that is given.", "The electrons with a U may settle in several states, and this is the lowest that a search found in this cell."]}, "run_times": {"this_property": ["r²SCAN+U single point with density of states (8 atoms, 96 k-points, 832-point k-mesh for the density of states, spin-polarised): 37 s on 16 vCPUs (AMD EPYC)."]}}